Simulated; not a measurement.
{"formula": "Sc3S4", "space_group": "C2/m", "property": "Bader charges", "method": {"name": "r²SCAN, with Bader's analysis of the density", "program": "our DFT code", "known_error": "In our tests on over 100 crystals, our DFT code's and VASP's mean charges of an element differed by 0.01 e in the median, and by about 0.3 e at most, in perchlorates, where our DFT code's match a calculation with all the electrons."}, "notes": ["Sites are numbered by element in the order of the structure's list, and are given only where an element's atoms differ by 0.05 e or more.", "A Bader charge is not an oxidation state: in a salt it's usually smaller, and in an alloy it also counts how the atoms share the space.", "Our own script averages the atoms' charges, and gives any maximum of the density on a bond between two like atoms of a non-metal or metalloid to those atoms.", "Electrons between the atoms, as in an electride, count as an atom's unless the density has a maximum there."], "caution": "The crystal's structure or ground state is in some doubt; see the notes after the results.", "structure": {"cell": {"a": 13.628, "b": 3.684, "c": 6.433, "beta": 117}, "sites": [["Sc", "2a", 0, 0, 0], ["Sc", "4i", 0.2656, 0, 0.2767], ["S", "4i", 0.1242, 0, 0.444], ["S", "4i", 0.3658, 0, 0.0141]], "relaxed_in": "r²SCAN", "starting_structure": "a calculated one from the Alexandria database"}, "values": {"mean_charges_e": {"Sc": 1.79, "S": -1.34}, "charges_of_unlike_sites_e": {"S1": -1.29, "S2": -1.39}, "mean_basin_volumes_Å3": {"Sc": 10.4, "S": 28.2}}, "ground_state": {"method": "r²SCAN", "program": "our DFT code", "energy_above_hull_meV_per_atom": 45, "magnetic_order": "none"}, "notes_on_the_results": {"notes": ["The remaining notes are on the crystal's structure and ground state.", "The crystal lies 45 meV per atom above another structure of this formula, one built by analogy with a form of Sc₃Se₂S₂, in space group C2/m too but with its atoms arranged differently."]}, "run_times": {"this_property": ["Our DFT code, r²SCAN single point with Bader charges (7 atoms, 648 k-points): 7 s on 16 vCPUs (AMD EPYC)."]}}